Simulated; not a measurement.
{"formula": "Y3Co", "space_group": "Pnma", "property": "relaxed structure and formation energy", "method": {"name": "r²SCAN", "program": "dft", "known_error": "On magnetic metals in our tests, it missed measured formation enthalpies by 0.08 eV per atom and volumes by 2% on average."}, "notes": ["A learned potential took the relaxation's first steps, and DFT finished it. No distortion of lower symmetry was looked for, except any that an order of spins or orbitals brings, so the crystal may be unstable against one.", "The hull is built from a list of measured and predicted phases of these elements, in the same method. Most of those were relaxed by a learned potential and then loosely by DFT, which in a few left the potential's cell as it was.", "In our tests the cohesive energies of 22 transition metals missed by 0.4 eV per atom on average, and a compound carries its elements' errors in proportion.", "The states at the Fermi level are averaged over about 0.1 eV.", "A label such as Y1 counts that element's sites, in the structure's order.", "The relaxed crystal is itself among the listed phases, one from the Materials Project.", "r²SCAN puts the magnetic metals Cr, Fe and Co too low in energy beside many of their compounds, so one that has been made can seem unstable, most of all where that element is among its competing phases. In our tests, the formation energies of CoSb, Co₂P, Zr₂Co, HfCo₂, FeGe, FeSi and Cr₃Si lay about 0.1 to 0.2 eV per atom above measured ones, but those of Pt's alloys with Cr or Fe (CrPt₃, FePt, FePt₃ and Fe₃Pt) lay about as far below.", "r²SCAN can give a metal moments that are too large, or that the real one lacks, and can choose the wrong order."], "values": {"formation_energy_eV_per_atom": -0.03, "energy_above_hull_meV_per_atom": 28, "cohesive_energy_eV_per_atom": 4.3, "band_gap_eV": 0.0, "states_at_fermi_level_per_eV_per_atom": 0.98, "unenhanced_sommerfeld_coefficient_mJ_per_K2_per_mol_of_atoms": 2.31, "density_g_per_cm3": 5.12, "volume_Å3_per_atom": 26.41, "magnetic_order": "antiferromagnetic", "kind_of_order_is_decided_in_this_method": true, "net_moment_μB_per_formula_unit": 0.0, "dimensions_of_bonding": 3, "is_polar": false, "nearest_neighbours_Å": {"Y–Co": 2.66}, "neighbours": {"Y1": "2 Co at 2.66 and 2.79 Å (139° apart) and 10 Y at 3.52 to 3.77 Å", "Y2": "3 Co (1 at 2.78, 1 at 2.89 and 1 at 3.37 Å, the nearest two 101° apart) and 10 Y at 3.45 to 3.71 Å", "Co": "8 Y (6 at 2.66 to 2.89 and 2 at 3.37 Å)"}, "lowest_mixture_of_other_formulas": [{"formula": "YCo", "space_group": "R-3m", "share_of_atoms": 0.5, "formation_energy_eV_per_atom": -0.116, "structure_is_from": "the Materials Project"}, {"formula": "Y", "share_of_atoms": 0.5}], "energy_above_that_mixture_meV_per_atom": 28}, "measured": ["Measured: band gap 0 eV (a metal, no gap)."], "structure": {"cell": {"a": 6.985, "b": 9.527, "c": 6.349}, "sites": [["Y", "4c", 0.0446, 0.25, 0.1392], ["Y", "8d", 0.1747, 0.0687, 0.6785], ["Co", "4c", 0.3882, 0.25, 0.957]], "relaxed_in": "r²SCAN", "before_relaxation": {"source": "a calculated one from the Materials Project", "space_group": "Pnma", "cell": {"a": 6.991, "b": 9.547, "c": 6.335}, "sites": [["Y", "4c", 0.0447, 0.25, 0.1405], ["Y", "8d", 0.1741, 0.0691, 0.6786], ["Co", "4c", 0.3872, 0.25, 0.9555]]}}, "notes_on_the_results": {"notes": ["The formation energy is relative to hcp Y (ferromagnetic in r²SCAN, unlike the real metal; the moments lower it by about 40 meV per atom) and ferromagnetic fcc Co (lower in r²SCAN than its usual form).", "Another structure of this formula, one from the Materials Project in space group P2_12_12_1, lies 8 meV per atom below the crystal. That structure has a formation energy of −0.038 eV per atom and 26.5 Å³ per atom, and is listed with 16 atoms in its primitive cell. On its own mesh of k-points, that structure's gap is zero in r²SCAN."]}, "run_times": {"relaxation_and_ground_state": ["r²SCAN single point, 3 runs (16 atoms): from 28 s (120 k-points, light settings) to 1.7 min (24 k-points, spin-polarised) on 4 vCPUs, summing to 3.7 min.", "r²SCAN single point, 24 runs (spin-polarised): from 31 s (16 atoms, 120 k-points, light settings) to 8.9 min (16 atoms, 240 k-points) on 16 vCPUs (AMD EPYC), summing to 53 min.", "r²SCAN relaxation, 5 runs (16 atoms, 96 k-points, spin-polarised): from 4.7 min (8 steps) to 6.4 min (5 steps) on 16 vCPUs (AMD EPYC), summing to 28 min.", "r²SCAN single point with band energies, 2 runs (16 atoms, 240 k-points, bands at 126 k-points, spin-polarised): 3.7 to 6.7 min each on 16 vCPUs (AMD EPYC).", "Together these used 25 vCPU-hours."]}}